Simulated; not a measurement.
{"step": "Ni(C2H4)Cl* → NiCl* + C2H4*", "face": "Ni₂Al₃(10-11)", "about": "Part of a network of reactions for the thermal atomic layer deposition of Ni2Al3 on itself. The slab was cut from the crystal at rev-vdW-DF2's lattice (a = 4.023, c = 4.895 Å), and is 8.5 Å thick, with its lowest 56% of atoms held and Al outermost. In rev-vdW-DF2 it had the lowest surface energy of 27 endings of 9 low-index faces that aren't polar, each in its smallest cell, at chemical potentials midway between those of the film's equilibria with its two neighbouring solids. In rev-vdW-DF2's tests of this slab with Cl, CO and an adatom, a finer k-mesh than the energies' moved an energy of adsorption by up to 0.01 eV (0.9%), a wider cell (where the site was the same) by 0.01 eV (0.9%), and more held layers by 0.04 eV (2.9%), where the percentages are of those energies' mean size.", "method": "Plane-wave PAW DFT in our DFT code. rev-vdW-DF2 made the structures and vibrations, from starts that learned potentials proposed, and r²SCAN+rVV10, optB88-vdW and RPBE are single points on those structures. optB88-vdW is close kin to rev-vdW-DF2, so their agreement shows little, and RPBE has no dispersion, so it binds large fragments too weakly. A star marks what is adsorbed. Each fragment is alone in its cell on a clean face, where a film that grows is crowded and rough. Energies are electronic, with no zero-point energy unless they say so. The slab is Al60Ni30, with its lowest 50 atoms held, in a cell of 1.21 nm² by 25 Å, with a dipole correction. Its k-mesh is 2×2 shifted for structures and 3×3 for energies, which are extrapolated from a Gaussian smearing of 0.2 eV. Each energy had a search for lower electronic states. rev-vdW-DF2's also tested for a magnet, and the other methods have spin only where it found one. Wavenumbers are with the slab held still, so by the reduced mass the stretch of a bond to one of its atoms is too low, by up to about half where that atom is much the lighter. Reactants and products are each at their lowest found, and apart, from runs that aren't among those timed here. Atoms count as bonded within 1.22 times the sum of their covalent radii plus 0.1 Å, and hollows of different stacking aren't told apart.", "search": "The learned potential PET-MAD began 32 scans, and refined the lowest, which it also tried at 24 other places. Another learned potential climbed from 32 copies of the lowest tops. DFT tried 2 of the lowest paths, and a lower one may exist. Moves between sites and conformers are taken to be faster than the step. One calculator jumped between all these structures, which is the likely cause of any warning on its trajectory's energy.", "known_errors": ["Against 15 barriers of small molecules on Ru, Rh, Ir and NiAl, derived from measurements (three are those of functionals that match molecular beams, one of them RPBE), the mean absolute error was 0.41 eV (46% of the mean size) in rev-vdW-DF2, 0.50 (55%) in r²SCAN+rVV10, 0.35 (39%) in optB88-vdW and 0.16 (18%) in RPBE. On average rev-vdW-DF2 put the 7 from the gas 0.56 eV (77%) too low, the 5 splittings on the surface 0.29 eV (31%) too low and the 3 recombinations 0.28 eV (22%) too high. In rev-vdW-DF2, 29 differences between them of over 0.2 eV (0.87 on average) were 58% off, and 86% had the right sign. So rev-vdW-DF2 missed our pass mark (0.2 eV and 25%, with differences under 50% off and 85% right in sign). RPBE met it. Trends between faces are barely tested. No measured case had a halogen, a precursor or a large ligand, or was on Mo or a silicide.", "In all 26 whole reactions that were checked against tabulated enthalpies (of metal halides, carbonyls and RuO₄), all four methods put the way from the gaseous precursor to the film too far uphill, by a mean 1.6 to 1.9 eV a molecule (47% to 57% of the mean size). Their spread doesn't show this error, and how it's shared among the steps is unknown.", "A random 162 steps were searched again on PET-MAD alone, about three times as hard and from another seed. In rev-vdW-DF2 its top was over 0.1 eV lower (about 14% of a typical barrier) in 24, and that much higher in 11. Only 10 of the lower ones were converged saddles that lead to the products, and those were at most 0.5 eV lower.", "As a test of the program alone, VASP made r²SCAN+rVV10 single points on the same structures for 1099 steps of smaller fragments without spin. Its barriers differed from our DFT code's by a mean 0.004 eV (0.6% of their mean size), and by at most 0.03."], "outcome": "The top is a saddle that was converged on DFT's forces, with a negative curvature along its mode. DFT relaxations from its two sides gave the structures before and after it. Those could stop at 0.05 eV/Å, so either may be a shelf and no true minimum.", "top_above_the_reactants_eV": {"rev-vdW-DF2": 0.69, "r²SCAN+rVV10": 0.81, "optB88-vdW": 0.67, "RPBE": 0.72, "range": "0.14 eV, 19% of their mean size (0.14 eV without RPBE)"}, "reaction_energy_eV": {"rev-vdW-DF2": -0.45, "r²SCAN+rVV10": -0.39, "optB88-vdW": -0.49, "RPBE": -0.52, "range": "0.13 eV, 28% of their mean size (0.10 eV without RPBE)", "signs": "agree"}, "rates": {"about": "By transition-state theory, at kT/h over the highest in free energy of the top and the two sides, with no tunnelling, diffusion or count of equivalent paths. Where two fragments meet, a constant is per site, and is to be multiplied by both coverages. The adsorbate's atoms vibrate harmonically on a rigid slab, with imaginary modes and those under 50 cm⁻¹ raised to that, which understates the entropy of what is loosely bound.", "°C": [200, 300, 400], "forward": {"rev-vdW-DF2_zero_point_change_to_the_top_eV": -0.01, "rev-vdW-DF2_prefactor_over_the_top_at_300_°C_per_s": "4.6e+12", "log10_rate_constant_per_s": {"rev-vdW-DF2": [5.4, 6.7, 7.6], "r²SCAN+rVV10": [4.0, 5.6, 6.6], "optB88-vdW": [5.5, 6.8, 7.7], "RPBE": [5.1, 6.4, 7.4], "range": [1.5, 1.2, 1.1], "range_without_RPBE": [1.5, 1.2, 1.1]}}, "backward": {"rev-vdW-DF2_zero_point_change_to_the_top_eV": -0.03, "rev-vdW-DF2_prefactor_over_the_top_at_300_°C_per_s": "6.3e+12", "log10_rate_constant_per_s": {"rev-vdW-DF2": [1.0, 3.1, 4.5], "r²SCAN+rVV10": [0.2, 2.4, 4.0], "optB88-vdW": [0.7, 2.9, 4.4], "RPBE": [0.0, 2.2, 3.8], "range": [1.0, 0.9, 0.7], "range_without_RPBE": [0.8, 0.7, 0.5]}}}, "in_rev-vdW-DF2": {"apart": {"Ni(C2H4)Cl*": "Ni to 4 Al; C to 1 Al (×2); Cl to 1 Al", "NiCl*": "Ni to 4 Al; Cl to 1 Al", "C2H4*": "C to 1 Al (×2)"}, "along_the_path": {"before": {"eV_against_the_top_on_the_structures_mesh": -0.67, "parting_Ni1–C5_Å": 2.27, "bonded": "Ni to 4 Al; C to 1 Al (×2); Cl to 1 Al"}, "top": {"eV_against_the_top_on_the_structures_mesh": 0.0, "parting_Ni1–C5_Å": 3.53, "bonded": "Ni to 4 Al; C to 1 Al; C to 2 Al; Cl to 1 Al"}, "after": {"eV_against_the_top_on_the_structures_mesh": -0.1, "parting_Ni1–C5_Å": 4.03, "bonded": "Ni to 4 Al; C to 1 Al (×2); Cl to 1 Al"}}, "at_the_top": {"bonds_to_the_slab_Å": {"Ni1–Al(s)": [2.35, 2.38, 2.39, 2.39], "C2–Al(s)": [2.07], "C5–Al(s)": [2.17, 2.51], "Cl8–Al(s)": [2.54]}, "own_bonds_Å": {"C2–H3": 1.1, "C2–H4": 1.11, "C2–C5": 1.57, "C5–H6": 1.1, "C5–H7": 1.11, "Ni1–Cl8": 2.19}, "bader_charge_e": -3.56, "bader_charges_e": {"Ni1": -1.49, "C2": -0.66, "H3": -0.0, "H4": -0.02, "C5": -0.75, "H6": 0.02, "H7": -0.0, "Cl8": -0.67}, "work_function_eV": {"clean": 3.87, "with_it": 4.29}, "largest_move_of_a_slab_atom_Å": 0.52, "wavenumbers_cm-1": "47i 63 87 124 137 168 188 191 313 317 401 514 544 837 951 1011 1082 1175 1359 1375 2855 2892 2947 2971", "structure_Å": "Ni1 0.00 0.00 1.44; C2 -0.99 -3.55 2.08; H3 -1.14 -4.35 2.82; H4 -0.14 -2.95 2.44; C5 -2.27 -2.65 2.00; H6 -2.18 -1.75 2.64; H7 -3.11 -3.23 2.44; Cl8 -1.53 1.02 2.64; Al(s) -1.72 0.99 0.11; Al(s) 1.63 -1.06 0.07; Al(s) 0.98 1.54 -0.04; Al(s) -1.00 -1.68 0.07; Al(s) -0.45 -4.44 0.29; Al(s) -3.54 -2.48 0.25"}}, "run_times": ["a search for a fragment's poses with the learned potential PET-MAD (98 atoms): 617 s on 16 vCPUs (AMD EPYC).", "a search for a step's saddles with the learned potential PET-MAD (98 atoms): 2,150 s on 16 vCPUs (Intel Xeon).", "rev-vdW-DF2 search for a saddle and its ends in our DFT code, with the learned potential PET-MAD choosing the steps (98 atoms): 1,920 s on 16 vCPUs (AMD EPYC).", "rev-vdW-DF2 relaxation of a slab in our DFT code (90 atoms): 31 s on 16 vCPUs (AMD EPYC).", "rev-vdW-DF2 single point on a slab in our DFT code, with a search for lower electronic states, 3 runs (90 to 98 atoms): 43 to 650 s each on 16 vCPUs (AMD EPYC, Intel Xeon).", "r²SCAN+rVV10 single point on a slab in our DFT code, with a search for lower electronic states, 2 runs (90 to 98 atoms): 135 to 137 s each on 16 vCPUs (AMD EPYC).", "optB88-vdW single point on a slab in our DFT code, with a search for lower electronic states, 2 runs (90 to 98 atoms): 32 to 131 s each on 16 vCPUs (AMD EPYC, Intel Xeon).", "RPBE single point on a slab in our DFT code, with a search for lower electronic states, 2 runs (90 to 98 atoms): 42 to 78 s each on 16 vCPUs (AMD EPYC, Intel Xeon).", "searches for saddles and their ends with a learned potential, and not DFT (98 atoms): 7 s on one shared H100.", "rev-vdW-DF2 force constants of an adsorbate by finite differences in our DFT code, 2 runs (98 atoms): 364 to 511 s each on 16 vCPUs (AMD EPYC, Intel Xeon)."]}